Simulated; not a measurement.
{"formula": "Zr5Ru4Pt", "space_group": "P4/mmm", "property": "Bader charges", "method": {"name": "r²SCAN, with Bader's analysis of the density", "program": "our DFT code", "known_error": "In our tests on over 100 crystals, our DFT code's and VASP's mean charges of an element differed by 0.01 e in the median, and by about 0.3 e at most, in perchlorates, where our DFT code's match a calculation with all the electrons."}, "notes": ["Sites are numbered by element in the order of the structure's list, and are given only where an element's atoms differ by 0.05 e or more.", "A Bader charge is not an oxidation state: in a salt it's usually smaller, and in an alloy it also counts how the atoms share the space.", "Our own script averages the atoms' charges, and gives any maximum of the density on a bond between two like atoms of a non-metal or metalloid to those atoms.", "Electrons between the atoms, as in an electride, count as an atom's unless the density has a maximum there.", "The values leave out spin–orbit coupling."], "values": {"mean_charges_e": {"Zr": 1.58, "Ru": -1.55, "Pt": -1.68}, "charges_of_unlike_sites_e": {"Zr1": 1.55, "Zr2": 1.55, "Zr3": 1.62}, "mean_basin_volumes_Å3": {"Zr": 13.1, "Ru": 21.7, "Pt": 23.5}}, "structure": {"cell": {"a": 3.26, "c": 16.548}, "sites": [["Zr", "1a", 0, 0, 0], ["Zr", "2g", 0, 0, 0.1974], ["Zr", "2g", 0, 0, 0.3953], ["Ru", "2h", 0.5, 0.5, 0.0987], ["Ru", "2h", 0.5, 0.5, 0.2962], ["Pt", "1d", 0.5, 0.5, 0.5]], "relaxed_in": "r²SCAN", "starting_structure": "a calculated one from the Alexandria database"}, "ground_state": {"method": "r²SCAN", "program": "our DFT code", "energy_above_hull_meV_per_atom": 65, "magnetic_order": "none"}, "run_times": {"this_property": ["Our DFT code, r²SCAN single point with Bader charges (10 atoms, 484 k-points): 23 s on 4 vCPUs (Intel Xeon)."]}}